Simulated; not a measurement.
{"formula": "AgAuF7", "space_group": "Pnma", "property": "magnetic ground state among collinear orders", "method": {"name": "r²SCAN", "program": "dft", "known_error": "On insulators without a U in our tests, it told rightly whether a magnet has a net moment or is an antiferromagnet in 124 of 135, missed measured ordered moments by 0.4 μB on average, and gave an order to 9 of 22 that really have none. Its competing phases and elements may have used one too. Put on one zero, their energies agreed within 0.13 meV per atom in nine of ten, but about one magnetic run in fifty ended in another state."}, "notes": ["The moments are spins alone, and a site's is that within a sphere whose radius is about 0.4 of its atom's shortest bond.", "The values with spin–orbit coupling rest on a further run, with no atom moved and the spins started along c. All the others leave it out."], "caution": "Some of these results are doubtful; see the notes after them.", "structure": {"cell": {"a": 7.697, "b": 7.164, "c": 10.118}, "sites": [["Ag", "4c", 0.136, 0.25, 0.2417], ["Au", "4c", 0.3078, 0.25, 0.556], ["F", "4c", 0.0371, 0.25, 0.0236], ["F", "4c", 0.0845, 0.25, 0.6331], ["F", "4c", 0.3895, 0.25, 0.1892], ["F", "8d", 0.1179, 0.5648, 0.1804], ["F", "8d", 0.2322, 0.0691, 0.4286]], "relaxed_in": "r²SCAN", "starting_structure": "a calculated one from the Materials Project"}, "values": {"magnetic_order": "antiferromagnetic", "kind_of_order_is_decided_in_this_method": true, "net_moment_μB_per_formula_unit": 0.0, "site_moments_μB": {"Ag": [0.44, -0.44]}, "with_spin_orbit": {"sizes_of_spin_moments_μB": {"Ag": 0.43}}, "without_it_on_the_same_k_points": {"sizes_of_spin_moments_μB": {"Ag": 0.44}}, "list_of_orders": [{"order": "the ground state's order (spins opposed in all of the Ag–Ag pairs at 3.90 Å, none at 6.41 Å and all at 6.43 Å)", "energy_meV_per_magnetic_atom": -58}, {"order": "spins opposed in all of the Ag–Ag pairs at 3.90 Å, all at 6.41 Å and none at 6.43 Å", "energy_meV_per_magnetic_atom": -57}, {"order": "parallel spins (0.1 μB on Ag)", "energy_meV_per_magnetic_atom": -3.6}, {"order": "no moments", "energy_meV_per_magnetic_atom": 0}]}, "ground_state": {"method": "r²SCAN", "program": "dft", "energy_above_hull_meV_per_atom": 0}, "notes_on_the_results": {"notes": ["By their coarse meshes of k-points, the list's energies can be several meV off.", "Spins are opposed in all of the Ag–Ag pairs at 3.85 Å. The spins form (100) layers 1.8 to 2.1 Å apart, two up and two down. The pairs that F bridges at over 140° are Ag–F–Ag at 3.85 Å (145°), all opposed.", "This is the lowest state found from 11 collinear starts. The list's distances and energies, per Ag, are from rougher runs with fewer k-points, on the structure relaxed from parallel spins. With the two compared states relaxed and with the full k-points, this state lies 61 meV per Ag below the state without moments. In the list, the states at −3.6 and 0 are metals.", "Without a U, the gap in r²SCAN of a compound with moments on an open d shell can be several times too narrow."]}}